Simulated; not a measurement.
{"film": "amorphous In–Ga oxide (In:Ga = 1:2)", "defect": "one added H", "method": "Plane-wave PAW DFT in VASP 6.6.1, with the potentials In_d, Ga_d_GW, Zn, O and H, at 450 eV, in a periodic amorphous cell of about 72 metal atoms, made self-consistent at the one k-point (¼, ¼, ¼). Each run begins with a rough one in PBEsol, which in a charged cell gives a BRMIX warning, as it starts from neutral atoms. Every run is a single point at a structure that r²SCAN relaxed in our DFT code, in a cell that a learned potential had quenched. A defect's structure is a minimum from a search about one site. It needn't be the lowest there, nor its charge the stable one. The cell has one defect for about 100 O, and a uniform background cancels any charge. Its O are matched to the perfect film's by the least movement, which also names any vacant site, and a distance from the defect is from the nearest of that site and its H. r²SCAN and LAK are meta-GGAs, and HSE06 is a screened hybrid. A quadrupole coupling, as NMR sees it, is C_Q = eQV_zz/h, where V_zz is the largest principal value in size of the electric field gradient at the nucleus, with the atoms at rest and no spin. η is that tensor's asymmetry, from 0 to 1, and near 1 the sign of C_Q means little. Q is 2.85783 for ²H, −25.58 for ¹⁷O, 772 for ¹¹⁵In, 107 for ⁷¹Ga and 122 for ⁶⁷Zn, in mb (Pyykkö, Mol. Phys. 116, 1328, 2018), the last good to 8%. The cores are frozen, so their polarisation is left out. The atoms described are any H, any hydroxyl's O, the nearest metal to any H on metal and, where electrons are trapped, the nearby metal or pair of metals whose spheres gain most s electrons in r²SCAN. Beside an H, those must also match the metals that hold the electrons in our DFT code. If that leaves no O or no metal, the most changed one is added, which is that within 4 Å whose 1s level the defect moves most, up or down. In, Ga and Zn count as bonded to O within 2.65, 2.35 and 2.5 Å, and to H within 2.45, 2.2 and 2.25, and H to O within 1.3.", "film's_making": "The film is modelled by 8 cubic, periodic and stoichiometric cells of 180 atoms, with no surface and no hydrogen of their own. A learned potential cooled each from a melt, at 10 K/ps from 1,900 to 700 K, at no pressure. r²SCAN relaxed the cells to zero pressure, though a cube keeps a shear stress of about 1 GPa, and aged them: it put a vacancy (neutral, and +2) or a proton at each O, or a hydride beside each metal atom, relaxed, undid that and relaxed again, and kept any form that was over 0.04 eV lower with no O–O or metal–metal bond. A wider search can still find lower ones. A sputtered or ALD film isn't made so, and its structure may differ.", "known_errors": "Against PySCF's r²SCAN with all electrons in 11 small molecules, the gradients at In, Ga and Zn were on average 10 to 12% too small with the usual potentials, and 2 to 4% with semicore ones, which free the next s and p shells. With either they were about 4% too small at O, and 3% too large at H. In four cells of amorphous InGaZnO₄, semicore potentials raised In's by 10%, Ga's by 9% and Zn's by 4%. No value here is corrected for that. In five defects' cells with the usual potentials, a cutoff of 600 eV or four k-points moved an element's in r²SCAN by under 1% on average. No larger cell was tried, and no second code has repeated a film.", "lab_check": "Against seven measured couplings of Zn, Ga and O in crystalline oxides and hydroxides, r²SCAN's median miss was 20%, which misses our bar of 15%, LAK's 20% and HSE06's 18%. r²SCAN's were 20 to 26% too small at three Ga, 43% at the one Zn, and up to 17% too large at three O. With semicore potentials, which we tried afterwards, its median miss was 18%. We found none at In or H, or in a film.", "series": "Quadrupole couplings: added H atoms in amorphous In–Ga oxide (In:Ga = 1:2)", "cell": {"name": "cell 2, site 159", "atoms_with_no_defect": "In24 Ga48 O108", "side_Å": 13.1, "film's_density_g/cm³": 5.82}, "charge": "−1", "hydrogen_is": "H on metal", "atoms_within_4_Å_of_the_defect_or_described_below,_by_their_numbers_in_this_cell,_xyz_in_Å": "H 180: 0.00 0.00 0.00; In 20: -1.39 0.87 -0.62; In 23: 1.90 -0.43 -0.33; O 138: 0.93 -2.18 0.22; O 100: -0.52 2.42 0.58; O 96: 1.21 -0.26 -2.31; O 159: -1.51 -1.58 -1.59; O 89: -0.85 -0.44 2.54; O 177: 2.37 1.28 0.73; Ga 71: 0.87 2.03 1.79; In 15: -0.45 -2.42 1.76; O 105: -2.83 1.01 1.18; O 79: -3.31 0.38 -1.32; In 17: -0.20 -1.72 -3.20; O 106: 1.57 0.90 3.17; O 168: -1.73 2.49 -2.07; O 133: -2.37 -2.74 1.08; Ga 28: -2.58 0.03 2.78; Ga 43: 1.15 -3.65 -0.86", "about_this_form": ["This form came from a search for H on metal, which usually isn't the lowest at this charge: in r²SCAN a hydroxyl beside a metal–metal bond is often lower.", "The film doesn't go back once this defect is undone, so its changes include a lasting rearrangement."], "nuclei": [{"nucleus": "²H of atom 180", "is": "an H on metal", "neighbours_(and_how_many_O_each_metal_has)": "In at 1.75 Å (5 O), In at 1.98 Å (4 O); nearest O at 2.38 and 2.54 Å", "C_Q_MHz": {"r²SCAN": 0.08, "LAK": 0.083, "HSE06": 0.082}, "η": {"r²SCAN": 0.11, "LAK": 0.1, "HSE06": 0.12}}, {"nucleus": "¹⁷O of atom 159", "is": "the most changed O within 4 Å", "neighbours_(and_how_many_O_each_metal_has)": "In at 2.08 Å (6 O), In at 2.17 Å (6 O), In at 2.17 Å (5 O), In at 2.63 Å (5 O)", "from_the_defect_Å": 2.7, "in_the_perfect_film": "In at 2.11 Å (6 O), In at 2.20 Å (5 O), In at 2.24 Å (5 O), In at 2.29 Å (6 O)", "moved_from_there_Å": 0.16, "in_the_perfect_film_in_r²SCAN": {"C_Q_MHz": 2.48, "η": 0.8}, "C_Q_MHz": {"r²SCAN": -2.61, "LAK": -2.51, "HSE06": -2.71}, "η": {"r²SCAN": 0.65, "LAK": 0.63, "HSE06": 0.64}}, {"nucleus": "¹¹⁵In of atom 20", "is": "the nearest metal to an H on metal", "neighbours": "O at 2.11, 2.15, 2.20, 2.31 and 2.63 Å; H at 1.75 Å; nearest metal Ga at 3.10 Å", "from_the_defect_Å": 1.75, "in_the_perfect_film": "O at 2.01, 2.09, 2.20, 2.23 and 2.26 Å; nearest metal Ga at 3.04 Å", "moved_from_there_Å": 0.31, "in_the_perfect_film_in_r²SCAN": {"C_Q_MHz": -410, "η": 0.43}, "C_Q_MHz": {"r²SCAN": -368, "LAK": -364, "HSE06": -384}, "η": {"r²SCAN": 0.95, "LAK": 0.94, "HSE06": 0.95}}], "other_atoms_within_4_Å": {"columns": "the atom (and its neighbours), its distance from the defect in Å, C_Q in MHz in the perfect film in r²SCAN, the same here in r²SCAN, LAK and HSE06, and η here in r²SCAN", "rows": ["In 23 (4 O and 1 H, was 5 O) 1.98 -194 -178 -177 -188 0.69", "O 138 (In2Ga) 2.38 6.37 6.65 6.22 6.88 0.20", "O 100 (In2Ga) 2.54 5.93 -3.56 -3.36 -3.69 0.84", "O 96 (In2Ga) 2.62 4.67 4.49 4.10 4.74 0.61", "O 89 (In2Ga) 2.71 4.74 4.13 3.88 4.28 0.38", "O 177 (In2Ga2) 2.79 -2.36 3.02 2.79 3.14 0.83", "Ga 71 (5 O) 2.84 -7.8 16.6 16.9 17.3 0.90", "In 15 (5 O) 3.02 125 161 157 168 0.63", "O 105 (In2Ga2) 3.23 2.18 2.88 2.72 2.96 0.50", "O 79 (In2Ga) 3.59 4.35 4.93 4.56 5.18 0.25", "In 17 (6 O) 3.64 166 153 150 160 0.80", "O 106 (In2Ga) 3.65 4.14 4.57 4.26 4.82 0.53", "O 168 (InGa2) 3.67 6.43 6.28 5.88 6.50 0.43", "O 133 (In2Ga) 3.79 5.12 5.30 4.79 5.63 0.40", "Ga 28 (4 O) 3.79 24.1 19.2 19.2 19.8 0.61", "Ga 43 (4 O) 3.92 9.6 -9.6 -9.6 -9.9 0.63"]}, "run_times": ["r²SCAN ground state, with core levels and field gradients, in VASP, 2 runs (180 to 181 atoms): 603 to 780 s each on 16 vCPUs (AMD EPYC, Intel Xeon).", "LAK ground state, with core levels and field gradients, in VASP (181 atoms): 574 s on 16 vCPUs (AMD EPYC).", "HSE06 ground state, with core levels and field gradients, in VASP (181 atoms): 3,126 s on 16 vCPUs (Intel Xeon)."]}